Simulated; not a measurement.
{"formula": "Li2CrCl4", "space_group": "C2/m", "property": "magnetic ordering temperature, exchange couplings and magnons", "method": {"name": "r²SCAN+U (U = 1 eV on Cr) fit to collinear orders' energies, with a classical Monte Carlo", "program": "The DFT code and UppASD 6.0.2", "known_error": "On oxides and fluorides with a U it was mostly too low, and came within a quarter of the measured ordering temperature for 7 of 9 in our first test but only 1 of 11 in a second, where it gave 0.1 to 2 times the measured one, and it was far too high for a ferromagnetic iodide."}, "notes": ["The couplings are from the energies of collinear orders, with the relaxed crystal held. 18 runs were made, in cells of up to 28 atoms. The k-meshes have 18 to 36 points.", "The magnons are from linear spin-wave theory without anisotropy.", "The Curie–Weiss temperature is much rougher than an ordering temperature, and can have the wrong sign where couplings compete.", "A coupling's neighbours are the number of such pairs that an atom of its first site has, on average.", "With the same couplings, quantum spins S would have mean-field and Curie–Weiss temperatures (S + 1)/S times as large as these classical ones.", "With a U the couplings and magnons may still be too strong. Classical spins order too low, which can hide that in the temperature.", "The remaining notes are on the crystal's structure and ground state.", "In our tests on five chlorides and bromides, the gap in r²SCAN with a U was up to 1.5 eV too narrow.", "r²SCAN+U can choose the wrong magnetic order, or give one to a crystal that really has none."], "caution": "Some of these results are doubtful; see the notes after them.", "values": {"neel_temperature_K": 7.2, "mean_field_temperature_K": 34, "curie_weiss_temperature_K": -30, "model_keeps_the_order": true, "magnon_bandwidth_meV": 5.1, "fastest_magnon_speed_km_per_s": 2.6, "slowest_magnon_speed_km_per_s": 0.21, "mean_spins_with_what_they_induce_μB": {"Cr": 4.0}, "chief_couplings": [{"pair": "Cr–Cr", "distance_Å": 3.73, "neighbours": 2, "spins": "opposed", "J_meV": -4.2}, {"pair": "Cr–Cr", "distance_Å": 6.25, "neighbours": 4, "spins": "opposed", "J_meV": 0.02}, {"pair": "Cr–Cr", "distance_Å": 7.17, "neighbours": 4, "spins": "parallel", "J_meV": -0.09}, {"pair": "Cr–Cr", "distance_Å": 7.39, "neighbours": 4, "spins": "parallel", "J_meV": 0.12}, {"pair": "Cr–Cr", "distance_Å": 7.39, "neighbours": 2, "spins": "parallel", "J_meV": 0.1}, {"pair": "Cr–Cr", "distance_Å": 7.45, "neighbours": 2, "spins": "parallel", "J_meV": 0.14}]}, "structure": {"cell": {"a": 7.393, "b": 10.086, "c": 3.727, "beta": 93.33}, "sites": [["Li", "4e", 0.25, 0.25, 0], ["Cr", "2c", 0, 0, 0.5], ["Cl", "4h", 0, 0.2396, 0.5], ["Cl", "4i", 0.2427, 0, 0.9558]], "relaxed_in": "r²SCAN+U (U = 1 eV on Cr)", "starting_structure": "a calculated one from the Materials Project"}, "ground_state": {"method": "r²SCAN+U", "program": "dft", "energy_above_hull_meV_per_atom": 7, "magnetic_order": "antiferromagnetic"}, "notes_on_the_results": {"notes": ["They are fitted to E = −Σ J e·e over pairs of unit vectors, so a positive J favours parallel spins. There are 6 couplings, out to 7.5 Å, which take in those of longer bonds. The fit misses the energies by 0.04 meV per spin, where those energies span 8.6 meV per spin.", "All of one atom's couplings add up to: Cr +8.92 meV. In such a sum each counts as positive where it favours this order. In the model, parallel spins lie 8.3 meV per spin above this order, with the structure held.", "In the model this order is stable against every small turn, so no spiral, canting or other order lies lower.", "In one direction its order has next to no stiffness, since its layers or chains are hardly coupled or since couplings cancel, and a lone layer or chain of such spins never quite orders. So the Monte Carlo's figure is only an estimate: the temperature at which the order spreads across the finite sample that was simulated, or across one of its layers. Whether and where the real crystal orders would depend on its anisotropy and on quantum fluctuations, which are left out.", "The remaining notes are on the crystal's structure and ground state.", "The crystal lies 7 meV per atom above another structure of this formula, one from the Materials Project in space group C2/c."]}, "run_times": {"this_property": ["r²SCAN+U single point, 10 runs (14 atoms, 36 k-points, spin-polarised): 12 to 22 s each on 4 vCPUs (AMD EPYC), summing to 2.8 min.", "r²SCAN+U single point, 8 runs (28 atoms, spin-polarised): from 9 s (24 k-points) to 14 s (18 k-points) on 16 vCPUs (AMD EPYC), summing to 92 s.", "UppASD, classical Heisenberg Monte Carlo temperature scan with the model's ground state and spin waves (2 spins and 18 couplings per cell, supercells of some thousands of spins): 22 s on 16 vCPUs (AMD EPYC).", "Together these used 42 vCPU-minutes."]}}